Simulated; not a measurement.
{"stack_from_the_bottom_up": "N-terminated rock-salt TaN(111) | Cu(111)", "subject": "The electrical resistance and the adhesion of a clean, sharp join of two conductors, as at the floor of a via in a chip's wiring.", "series": ["Sharp joins of Cu and rock-salt TaN (what changes is their faces or their orientation, and with those the strains of the match)", "Sharp joins with N-terminated rock-salt TaN(111) (what changes is the other conductor, and with it the match of the lattices)", "Sharp joins with Cu(111) (what changes is the other conductor, and with it the match of the lattices)"], "method": {"structure": "Plane-wave PAW r²SCAN in our DFT code, at 0 K, with a smooth cutoff centred on 510 eV and no spin–orbit coupling. The slab has 137 atoms and 74 Å², with vacuum beyond it and a dipole correction. Its crystals share one plane lattice, at which each bulk was relaxed along the normal. Each lead's outer planes keep that bulk's spacing, and the upper ones move as one block. The rest was relaxed with 12 k-points in the plane and 0.2 eV of Gaussian smearing, without spin.", "search": "The search had two stages. In the first, the learned potentials PET-MAD-XS and PET-MAD tried 540 relaxations and short anneals. Those varied each crystal's translation and twin, and the number of each lead's atoms at its face (by whole formula units), which come from or go to its bulk. They kept only unmixed forms whose crystals stayed near their sites beneath their outermost atoms, of which r²SCAN relaxed 7. But this face of TaN can rebuild, so in the second stage it relaxed 8 starts that were made by a fixed rule. Under a perfect face of the conductor, one Ta atom of the outer plane, or about a third, two thirds or all of them, were lifted 1.9 Å, through the N plane. In another start that N plane was slipped sideways. One more Ta was lifted in the first stage's lowest form, and in the second's for as long as that gained. A slip that ended low was tried with the first stage's other counts of atoms too. On the relaxations' k-points the second stage's lowest ended 0.35 J/m² (26% of the work that is given) under the first's, and the lowest on finer k-points is given. Each of those starts had one translation and twin, so a lower form may well exist, and no barrier to rebuilding was calculated. The quoted tests of the search, the relaxed depth and the occupations don't cover a rebuilt form such as this one. The faces' cuts, their orientation and the repeat were chosen, and no deeper mixing or reaction was tried.", "resistance": "Landauer transmission at zero bias between two semi-infinite perfect crystals, from plane-wave PAW DFT in our DFT code, in r²SCAN, PBEsol, LAK (the meta-GGA of Lebeda, Aschebrock and Kümmel) and PBEsol+SOC (with spin–orbit coupling), all on one structure. The junction's potential comes from a slab of 283 atoms, with about 15 Å or more of each crystal, k-points that span 38 Å or more, a Gaussian smearing of 0.1 eV and no search for lower electronic states. Each crystal's potential comes from a bulk run of its own. The plane waves fade out smoothly around 510 eV in r²SCAN, 480 eV in PBEsol, 570 eV in LAK and 480 eV in PBEsol+SOC. The conductance per area, G, is averaged over the electrons' energies at 300 K, with the atoms at rest, and is summed over 74 inequivalent k-points in r²SCAN, on a fixed mesh of 12×12. With G₁ and G₂ the perfect crystals' ballistic conductances, the specific resistance is 1/G − (1/G₁ + 1/G₂)/2, a formula that takes the arriving electrons' directions to be randomised. 1 fΩ m² is 10⁻¹⁵ Ω m².", "adhesion": "The work of adhesion parts two materials. A bare lead is left with a perfect, pure face, for which any atoms come from or go to its bulk. The lower TaN was also relaxed bare from its form in the stack, which ended 0.59 J/m² (43.3% of the work) over that face. Each half keeps the stack's plane lattice, and was shaken and relaxed by r²SCAN, with no search for reconstructions. The energies are single points with 24 k-points and 0.15 eV of smearing, extrapolated to none, each with a search for lower electronic states, which tries other magnetic orders in r²SCAN only. PBEsol and RPBE use r²SCAN's structures, scaled evenly to their own mean volume of the two leads."}, "checks_and_errors": {"resistance": "This method missed its lab check. On sharp joins of 27 pairs of elemental metals, the main method differed from the resistances measured in cold, mostly sputtered multilayers by a factor of 1.8 on average, with 16 too high, and several off by over threefold. A magnet counted by a quarter of the sum of its two spins' resistances. Without the 4 pairs that mix most in those samples the mean factor was 1.6. Where two pairs' measurements differ by over 75%, it ordered them rightly 83% of the time. Through a layer of h-BN it was many orders of magnitude under the one measurement, whose transferred sheet may not have been in clean contact. We found no usable measurement for a conducting liner, a residue or a compound's join. As a second code, SIESTA with TBtrans repeated 88 of our smaller junctions in PBEsol, on the same structures and by the same formula. Of those, 53 had a liner or residue, and 81 were drawn at random. It gave no result on 2 more. It hadn't finished 2 more. Our DFT code's whole resistance differed from SIESTA's by a median 1.9%, and by at most 17%.", "adhesion": "Works of adhesion missed our lab check, on 12 similar pairs, nearly all with Cu. Clean cells at 0 K differed from the measurements, most of which were made hot, by 99% of their size on average (10 too high).", "our_tests_of_these_stacks": "In 12 stacks, longer leads with refined k-points moved the resistance by under 4%, but by 9% through graphene. In eight, denser k-points moved the work by under 1%. Relaxing 4 Å more of each lead moved the work by up to 3%, and the resistance by up to 4% in six joins and by 5, 9 and 21% through three crystalline films. In 12 joins drawn at random, a search of twice the effort from another seed found a form over 0.01 J/m² lower once, by 0.02 J/m². Another orientation can change both values far more. ", "limits": "A real join is often rough, mixed or contaminated. A small repeat has no widely spaced misfit dislocations, and fixes the crystals' orientation and strain. Rock-salt TaN is an exception to that test of the relaxed depth. Against most of our conductors the main method rebuilds this face of TaN, which can raise the resistance severalfold or more, while PBEsol often prefers it whole. A real interface needn't reach its lowest form, so the values are only a rough guide to one."}, "layers_in_r²SCAN": {"lower TaN": {"crystal": "rock salt", "surface_cells": 9, "principal_strains_in_the_plane_percent": [-1.1, -1.1], "strain_along_the_normal_percent": 1.7}, "upper Cu": {"crystal": "fcc", "surface_cells": 13, "principal_strains_in_the_plane_percent": [1.2, 1.2], "strain_along_the_normal_percent": -0.8, "least_angle_between_its_closest_rows_of_metal_atoms_and_those_of_the_crystal_below_deg": 14}, "atoms_added_to_the_lower_and_the_upper_lead's_perfect_face": [0, 0]}, "resistance": {"by_method": {"r²SCAN": {"conductance_per_fOhm_m2": 0.2185, "perfect_crystal's_ballistic_conductance_per_fOhm_m2": {"lower TaN": 1.69, "upper Cu": 1.11}, "percent_of_channels_reflected": {"lower TaN": 87.1, "upper Cu": 80.3}, "percent_that_must_reflect_for_want_of_a_channel_at_the_same_wavevector_of_this_cell": {"lower TaN": 34.0, "upper Cu": 0.0}, "change_in_the_resistance_on_every_other_k_point_percent": 0.5}, "PBEsol": {"conductance_per_fOhm_m2": 0.248, "perfect_crystal's_ballistic_conductance_per_fOhm_m2": {"lower TaN": 1.69, "upper Cu": 1.11}, "percent_of_channels_reflected": {"lower TaN": 85.3, "upper Cu": 77.7}, "percent_that_must_reflect_for_want_of_a_channel_at_the_same_wavevector_of_this_cell": {"lower TaN": 34.0, "upper Cu": 0.0}, "change_in_the_resistance_on_every_other_k_point_percent": 0.8}, "LAK": {"conductance_per_fOhm_m2": 0.1995, "perfect_crystal's_ballistic_conductance_per_fOhm_m2": {"lower TaN": 1.68, "upper Cu": 1.11}, "percent_of_channels_reflected": {"lower TaN": 88.2, "upper Cu": 82.1}, "percent_that_must_reflect_for_want_of_a_channel_at_the_same_wavevector_of_this_cell": {"lower TaN": 34.0, "upper Cu": 0.0}, "change_in_the_resistance_on_every_other_k_point_percent": 0.8}, "PBEsol+SOC": {"conductance_per_fOhm_m2": 0.2438, "perfect_crystal's_ballistic_conductance_per_fOhm_m2": {"lower TaN": 1.6, "upper Cu": 1.11}, "percent_of_channels_reflected": {"lower TaN": 84.8, "upper Cu": 78.1}, "percent_that_must_reflect_for_want_of_a_channel_at_the_same_wavevector_of_this_cell": {"lower TaN": 31.0, "upper Cu": 0.0}, "change_in_the_resistance_on_every_other_k_point_percent": 1.2}}, "range_across_methods_as_percent_of_their_mean": 26.7, "what_it_adds_to_a_via_of_10_by_10_nm_in_r²SCAN_ohm": 38.3, "specific_resistance_if_the_join_scattered_every_electron_at_random_from_r²SCAN's_leads_fOhm_m2": 0.746, "from_a_separate_search_with_only_the_TaN's_outer_two_planes_free": {"form": "It's that search's lowest form with whole leads, whereas the given form is rebuilt, so the two differ in more than their depth.", "atoms_added_to_the_lower_and_the_upper_lead's_perfect_face": [0, 0]}}, "adhesion": {"lower TaN | upper Cu": {"work_of_adhesion_J_m2": {"r²SCAN": 1.37, "PBEsol": 1.19, "RPBE": 0.79}, "work_functions_of_the_parted_faces_in_r²SCAN_eV": {"lower half": 5.39, "upper half": 4.8}}}, "other_low_forms": [{"r²SCAN_energy_over_the_given_form_J_m2": 0.008, "notes": ["At the TaN's face with the upper Cu, 5 of the outer plane's 9 Ta atoms in a repeat lie 1.8 Å out from their sites, beyond the outer N plane's mean height."]}, {"r²SCAN_energy_over_the_given_form_J_m2": 0.367, "PBEsol_single_point_energy_over_the_given_form_J_m2": -0.078, "RPBE_single_point_energy_over_the_given_form_J_m2": 0.545, "notes": ["It's the lowest relaxed form whose crystals are whole, and rebuilt ones that aren't listed may lie under it."]}, {"r²SCAN_energy_over_the_given_form_J_m2": 0.368, "atoms_added_to_the_lower_and_the_upper_lead's_perfect_face": [0, -4], "notes": ["Its crystals are whole."]}], "bonds_and_charges_in_r²SCAN": {"lower TaN | upper Cu": {"their_ranges_of_heights_A": [0.81, 0.16], "pairs_of_the_two_materials": {"N-Cu": {"shortest_A": 3.02}, "Ta-Cu": {"shortest_A": 2.53, "within_3.32_A": {"per_nm2": 20.4, "mean_A": 2.92}}}, "atoms_at_the_interface": {"lower TaN": {"N": {"atoms": 9, "mean_bader_charge_e": -1.58}, "Ta": {"atoms": 4, "mean_bader_charge_e": 2.17}}, "upper Cu": {"Cu": {"atoms": 13, "mean_bader_charge_e": -0.12}}}}, "the leads' deeper relaxed planes": {"lower TaN": {"Ta": {"atoms": 14, "mean_bader_charge_e": 2.19}, "N": {"atoms": 18, "mean_bader_charge_e": -1.82}}, "upper Cu": {"Cu": {"atoms": 26, "mean_bader_charge_e": 0.0}}}, "net_bader_charge_e_per_nm2": {"lower TaN": 2.0, "upper Cu": -2.0}}, "notes": ["In r²SCAN a form that is only 0.008 J/m² higher has 1.32 times this resistance, so the value hangs on which of them forms.", "At the TaN's face with the upper Cu, 4 of the outer plane's 9 Ta atoms in a repeat lie 1.8 Å out from their sites, beyond the outer N plane's mean height. So that face is N-terminated only as it was cut. Beneath that N plane, one level of the TaN is crossed by only 15 Ta–N bonds under 2.6 Å, for the crystal's 27.", "In single points by PBEsol, a form with whole crystals is lower.", "Its work is counted to the lower of two forms of the bare TaN, rebuilt or as cut, and so needn't be that of a quick cleavage. No cut within the TaN was tried, though one through its thinned Ta plane may well be weaker.", "The TaN's first layer, whose spacing and charges are given, takes in any Ta that lies as far out as some of its N."], "structure": {"about": "The relaxed slab. Its first 27 atoms and its next 26 are perfect crystal, which the lower and the upper lead continue.", "cell_A": [[9.2216, 0.0, 0.0], [-4.6108, 7.9861, 0.0], [0.0, 0.0, 32.0]], "atoms_A": [["Ta", 4.611, 2.662, 9.083], ["Ta", 3.074, 5.324, 9.083], ["Ta", 6.148, 0.0, 9.083], ["Ta", -1.537, 2.662, 9.083], ["Ta", -3.074, 5.324, 9.083], ["Ta", 0.0, 0.0, 9.083], ["Ta", 1.537, 2.662, 9.083], ["Ta", 0.0, 5.324, 9.083], ["Ta", 3.074, 0.0, 9.083], ["N", 4.611, 4.437, 7.791], ["N", 3.074, 7.099, 7.791], ["N", 6.148, 1.775, 7.791], ["N", -1.537, 4.437, 7.791], ["N", -3.074, 7.099, 7.791], ["N", 0.0, 1.775, 7.791], ["N", 1.537, 4.437, 7.791], ["N", 0.0, 7.099, 7.791], ["N", 3.074, 1.775, 7.791], ["Ta", 3.074, 3.549, 6.5], ["Ta", 1.537, 6.211, 6.5], ["Ta", 4.611, 0.887, 6.5], ["Ta", 6.148, 3.549, 6.5], ["Ta", 4.611, 6.211, 6.5], ["Ta", 7.685, 0.887, 6.5], ["Ta", 0.0, 3.549, 6.5], ["Ta", -1.537, 6.211, 6.5], ["Ta", 1.537, 0.887, 6.5], ["Cu", 3.103, 3.556, 24.516], ["Cu", 0.621, 4.17, 24.516], ["Cu", -1.862, 4.785, 24.516], ["Cu", 4.876, 5.399, 24.516], ["Cu", 2.394, 6.013, 24.516], ["Cu", -0.089, 6.628, 24.516], ["Cu", -2.571, 7.242, 24.516], ["Cu", 4.167, 7.856, 24.516], ["Cu", 6.295, 0.485, 24.516], ["Cu", 3.813, 1.099, 24.516], ["Cu", 1.33, 1.713, 24.516], ["Cu", -1.153, 2.327, 24.516], ["Cu", 5.586, 2.942, 24.516], ["Cu", 4.522, 3.966, 26.564], ["Cu", 2.039, 4.58, 26.564], ["Cu", -0.443, 5.194, 26.564], ["Cu", -2.926, 5.809, 26.564], ["Cu", 3.813, 6.423, 26.564], ["Cu", 1.33, 7.037, 26.564], ["Cu", -1.153, 7.651, 26.564], ["Cu", 0.975, 0.28, 26.564], ["Cu", 7.714, 0.894, 26.564], ["Cu", 5.231, 1.508, 26.564], ["Cu", 2.749, 2.123, 26.564], ["Cu", 0.266, 2.737, 26.564], ["Cu", 7.004, 3.351, 26.564], ["N", -0.052, 1.831, 15.265], ["N", -1.558, 4.38, 15.362], ["N", -3.108, 7.142, 15.357], ["N", 3.077, 1.783, 15.273], ["N", 1.544, 4.426, 15.276], ["N", 0.061, 7.106, 15.361], ["N", 6.124, 1.696, 15.262], ["N", 4.602, 4.431, 15.274], ["N", 3.153, 7.113, 15.262], ["Ta", 7.687, 0.886, 14.35], ["Ta", 6.074, 3.451, 16.055], ["Ta", 4.72, 6.199, 14.115], ["Ta", 1.495, 0.994, 16.057], ["Ta", -0.045, 3.645, 14.114], ["Ta", -1.535, 6.21, 16.067], ["Ta", 4.548, 0.797, 14.114], ["Ta", 3.073, 3.548, 14.317], ["Ta", 1.657, 6.191, 16.057], ["N", -1.484, 2.61, 12.884], ["N", -3.103, 5.375, 12.856], ["N", 4.542, 7.962, 12.884], ["N", 1.531, 2.765, 12.913], ["N", -0.032, 5.27, 12.86], ["N", 3.135, -0.005, 12.858], ["N", 4.522, 2.601, 12.912], ["N", 3.169, 5.273, 12.912], ["N", 6.164, 0.066, 12.883], ["Ta", 6.134, 1.901, 11.654], ["Ta", 4.684, 4.304, 11.648], ["Ta", 2.968, 7.017, 11.655], ["Ta", 0.121, 1.718, 11.658], ["Ta", -1.715, 4.429, 11.747], ["Ta", -2.989, 7.253, 11.745], ["Ta", 2.927, 1.773, 11.65], ["Ta", 1.611, 4.562, 11.649], ["Ta", 0.092, 6.941, 11.747], ["N", 6.184, 3.565, 10.227], ["N", 4.639, 6.199, 10.431], ["N", 7.686, 0.886, 10.405], ["N", -0.004, 3.575, 10.431], ["N", -1.537, 6.209, 10.401], ["N", 1.535, 0.849, 10.227], ["N", 3.072, 3.546, 10.334], ["N", 1.504, 6.232, 10.227], ["N", 4.588, 0.866, 10.43], ["Cu", -1.164, 2.331, 18.376], ["Cu", 5.579, 2.905, 18.478], ["Cu", 3.095, 3.551, 18.359], ["Cu", 0.637, 4.189, 18.316], ["Cu", -1.902, 4.77, 18.334], ["Cu", 4.877, 5.358, 18.316], ["Cu", 2.407, 6.026, 18.476], ["Cu", -0.08, 6.599, 18.332], ["Cu", -2.575, 7.264, 18.334], ["Cu", 4.166, 7.848, 18.38], ["Cu", 6.277, 0.473, 18.377], ["Cu", 3.766, 1.103, 18.317], ["Cu", 1.292, 1.719, 18.478], ["Cu", 0.248, 2.76, 20.431], ["Cu", 7.012, 3.356, 20.459], ["Cu", 4.508, 3.974, 20.437], ["Cu", 2.028, 4.565, 20.436], ["Cu", -0.456, 5.188, 20.409], ["Cu", -2.933, 5.812, 20.41], ["Cu", 3.833, 6.416, 20.429], ["Cu", 1.309, 7.043, 20.457], ["Cu", -1.154, 7.646, 20.409], ["Cu", 0.97, 0.262, 20.461], ["Cu", 7.707, 0.892, 20.417], ["Cu", 5.207, 1.484, 20.433], ["Cu", 2.754, 2.122, 20.436], ["Cu", 1.681, 3.138, 22.476], ["Cu", -0.8, 3.76, 22.488], ["Cu", 5.936, 4.374, 22.473], ["Cu", 3.449, 4.987, 22.478], ["Cu", 0.967, 5.595, 22.472], ["Cu", -1.512, 6.213, 22.463], ["Cu", 5.229, 6.822, 22.488], ["Cu", 2.751, 7.442, 22.471], ["Cu", 4.866, 0.07, 22.489], ["Cu", 2.395, 0.682, 22.472], ["Cu", -0.098, 1.305, 22.472], ["Cu", 6.642, 1.905, 22.471], ["Cu", 4.165, 2.53, 22.477]]}, "run_times": ["r²SCAN relaxation of a bulk crystal, in our DFT code, 2 runs (1 to 2 atoms): 4 to 6 s each on 8 vCPUs (AMD EPYC).", "r²SCAN relaxation of the bulk crystals on their common plane lattice, in our DFT code (2 atoms): 15 s on 16 vCPUs (AMD EPYC).", "search for the stack's forms with the learned potentials PET-MAD-XS and PET-MAD, 4 runs (137 atoms): 840 to 2,779 s each on 16 vCPUs (AMD EPYC, Intel Xeon).", "r²SCAN relaxation of the stack, in our DFT code, 17 runs (133 to 137 atoms): 424 to 5,871 s each on 16 vCPUs (AMD EPYC, Intel Xeon, Intel Xeon 6975P-C, Intel Xeon Platinum 8488C).", "r²SCAN single point of a strained bulk crystal, in our DFT code (1 atoms): 21 s on 16 vCPUs (AMD EPYC).", "r²SCAN relaxation of the stack, in our DFT code, which ended unfinished (137 atoms): 220 s on one H100.", "r²SCAN relaxation of the stack, in our DFT code, 5 runs (133 to 137 atoms): 46 to 152 s each on one H100.", "r²SCAN single point, in our DFT code, 6 runs (133 to 137 atoms): 83 to 112 s each on one H100.", "r²SCAN relaxation of one of the parted halves, in our DFT code, 3 runs (65 to 72 atoms): 11 to 25 s each on one H100.", "r²SCAN single point, in our DFT code, 2 runs (65 to 72 atoms): 501 to 1,280 s each on 16 vCPUs (AMD EPYC).", "PBEsol relaxation of a bulk crystal, in our DFT code (2 atoms): 8 s on 16 vCPUs (Intel Xeon 6975P-C).", "PBEsol relaxation of a bulk crystal, in our DFT code (1 atoms): 6 s on 8 vCPUs (AMD EPYC).", "PBEsol single point, in our DFT code, 2 runs (65 to 72 atoms): 750 to 766 s each on 16 vCPUs (Intel Xeon).", "RPBE relaxation of a bulk crystal, in our DFT code (2 atoms): 8 s on 16 vCPUs (Intel Xeon 6975P-C).", "RPBE relaxation of a bulk crystal, in our DFT code (1 atoms): 6 s on 8 vCPUs (AMD EPYC).", "RPBE single point, in our DFT code, 2 runs (65 to 72 atoms): 648 to 654 s each on 16 vCPUs (AMD EPYC, Intel Xeon).", "PBEsol single point, in our DFT code, 2 runs (137 atoms): 45 to 46 s each on one H100.", "RPBE single point, in our DFT code, 2 runs (137 atoms): 49 to 55 s each on one H100.", "r²SCAN transmission in our DFT code, 6 runs (254 to 283 atoms): 142 to 179 s each on one H100.", "PBEsol transmission in our DFT code, 2 runs (256 to 283 atoms): 141 to 150 s each on one H100.", "LAK transmission in our DFT code, 2 runs (256 to 283 atoms): 205 to 211 s each on one H100.", "transmission in our DFT code, with no result as it ran out of memory, 2 runs: 196 to 242 s each on one H100.", "PBEsol+SOC transmission in our DFT code, in which at least one calculation stopped for want of memory, 2 runs: 3 to 5 s each on 32 vCPUs (AMD EPYC, Intel Xeon).", "PBEsol+SOC transmission in our DFT code, 2 runs (256 to 283 atoms): 1,224 to 1,602 s each on one H100."]}